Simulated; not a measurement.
{"formula": "YScMo2", "space_group": "P4mm", "property": "optical response and colour of a metal", "method": {"name": "r²SCAN", "program": "dft", "known_error": "In our tests on 21 metals, its reflectance near 633 nm missed the measured one by 4 percentage points in the median, but by 19 to 28 in copper, TiN and AuAl₂, and in an earlier test by 38 in VN."}, "notes": ["The spectrum is that of independent particles, without local fields or spin–orbit coupling. The free electrons' damping isn't calculated, but taken as 0.1 eV. The transitions between bands are smeared by 0.1 eV, and their lifetimes, which would smooth peaks and dips, are left out.", "A reflectance is a flat surface's at normal incidence, and the colour is that of its mirror reflection in daylight. They and ε are means over polarisations. The film is free-standing and has that mean ε, and the sunlight is AM1.5G. The sphere is far smaller than the wavelength, and a value for a range is a mean over photon energy. The dip is the lowest clear local minimum from 390 to 750 nm, and its place is only rough.", "The lowest plasmon is taken as the first energy at which ε₁ rises through zero with an ε₂ under 2, or under 5 if that zero is sharp. The strongest peak of energy loss can lie far higher. Over 8 eV ε₁ often grazes zero, so the plasmon can be many eV wide, and another zero could have counted. Its energy hasn't been tested against measurement."], "structure": {"cell": {"a": 3.257, "c": 7.991}, "sites": [["Y", "1a", 0, 0, 0], ["Sc", "1b", 0.5, 0.5, 0.3581], ["Mo", "1a", 0, 0, 0.5769], ["Mo", "1b", 0.5, 0.5, 0.7449]], "relaxed_in": "r²SCAN", "starting_structure": "a calculated one from the Alexandria database"}, "values": {"unscreened_plasma_energy_of_free_electrons_eV": 3.84, "least_unscreened_plasma_energy_over_polarisations_eV": 3.03, "polarisation_of_plasmon_and_onset": "across c", "lowest_plasmon_eV": 11.63, "interband_onset_eV": null, "reflectance_percent": {"450 nm": 50, "550 nm": 53, "633 nm": 53, "650 nm": 54}, "permittivity_at_633_nm": {"ε1": 0.36, "ε2": 19}, "dip_in_reflectance": {"wavelength_nm": 470, "reflectance_percent": 49}, "interband_ε2": {"0.5 eV": 81, "0.75 eV": 58, "1 eV": 41, "1.25 eV": 34, "1.5 eV": 31, "2 eV": 19, "3 eV": 18, "5 eV": 10}, "colour_CIELAB": {"L*": 78, "a*": -2, "b*": 2, "C*": 3}, "sunlight_absorbed_by_an_opaque_piece_percent": 40, "daylight_through_a_10_nm_film_percent": 21, "width_of_hyperbolic_range_eV": 0.0, "absorption_of_a_small_sphere_in_water_um2_per_um3": {"400 to 700 nm": 13, "700 to 1350 nm": 4.5}, "mean_interband_ε2_from_800_to_2500_nm": 46}, "ground_state": {"method": "r²SCAN", "program": "dft", "energy_above_hull_meV_per_atom": 113, "magnetic_order": "none"}, "notes_on_the_results": {"notes": ["The free electrons' plasma energy is 3.84 eV (4.2 across c and 3.0 along c). The plasmon is given for light polarised across c, where the crystal conducts best. That polarisation's ε₁ first rises through zero at 1.33 eV, but with an ε₂ of 32 that is too damped to count as a plasmon. The lowest zero that is sharp, or has little loss, is the plasmon at 11.63 eV.", "Up to 8 eV, the mean ε₂ of the transitions between bands has a local peak of 83 at 0.4 eV. For light polarised across c, the ε₂ of the transitions between bands is already over 1 at 0.3 eV, the lowest energy that is looked at, so no onset is given. A clear window, in which it stays under 1 just above the plasmon, is looked for only where the plasmon lies under 5 eV.", "At 633 nm, by axis, ε is 1.7 + 21i across c and −2.2 + 14i along c. Depending on the polarisation, it reflects 53% across c and 51% along c, a contrast of 3 points by the unrounded values.", "The absorption of a small sphere of it in water has no strong, clear peak between 0.5 and 5 eV, but rises to 50 μm² per μm³ by 5 eV. The sphere's plasmon needs ε₁ near −3.5 and a small ε₂.", "From 3.12 eV to 3.93 eV, ε₁ is negative for one polarisation and positive for another, and that is the widest of several such stretches. But to count as hyperbolic it has to be larger in size than ε₂ in both, and no such range is 0.05 eV wide. Within that stretch it comes nearest at 3.30 eV, where ε is −4.8 + 19i across c and 3.7 + 15i along c."]}, "run_times": {"this_property": ["r²SCAN single point with independent-particle optics (4 atoms, 726 k-points, 363-point k-mesh for the optics, 71 bands, k·p interpolation between the k-points): 32 s on 4 vCPUs (AMD EPYC)."]}}